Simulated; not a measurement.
{"formula": "La4Cu3MoO12", "space_group": "P2_1/m", "property": "surface energy and band edges", "of": {"face": "(0 0 1)", "termination": "O, with La2MoO5 at 1.61 Å beneath it as cut"}, "method": {"name": "r²SCAN on a slab, with HSE06 for the band edges that are marked so", "program": "dft", "known_error": "Magnets with a gap are untested, and on ten faces of other crystals ionisation energies were on average 0.8 eV too low in r²SCAN and 0.4 eV off in HSE06, and up to 1.7 and 1.1 too low."}, "notes": ["The slab was started in the crystal's magnetic order, and no other was tried at the face.", "The moments are sizes, for each element's outermost atoms, however deep those lie. Each is within a sphere whose radius is about 0.4 of its atom's shortest bond, so a change in that bond at the face changes the value by that alone.", "The cut isn't flat, but goes round some atoms.", "The cut breaks 16.0 La–O (2.49 to 2.78 Å) bonds per nm², besides 2.7 Cu–O (2.59 to 2.60 Å) contacts, for the two new faces together.", "The slab's atoms weren't shaken in DFT, so any distortion that orders the orbitals at the face may have been missed. In our tests with a U on six faces whose ions have a choice of orbitals, shaking lowered two surface energies, by 12 and 23%.", "The slab is bare and stoichiometric. A learned potential (PET-OMat) chose its cut and starting positions, from which r²SCAN relaxed it, with its middle held. A reconstruction may have been missed.", "The remaining notes are on the crystal's structure and ground state.", "r²SCAN can choose the wrong magnetic order, or give one to a crystal that really has none."], "caution": "The crystal's structure or ground state is in some doubt; see the notes after the results.", "structure": {"cell": {"a": 6.904, "b": 10.875, "c": 7.952, "beta": 90.02}, "sites": [["La", "4f", 0.2384, 0.0008, 0.1304], ["La", "4f", 0.2498, 0.5033, 0.6202], ["Cu", "2e", 0.1093, 0.25, 0.8376], ["Cu", "2e", 0.1104, 0.25, 0.4139], ["Cu", "2e", 0.5403, 0.25, 0.6335], ["Mo", "2e", 0.5816, 0.25, 0.1214], ["O", "2e", 0.2577, 0.25, 0.6259], ["O", "2e", 0.3175, 0.25, 0.1237], ["O", "2e", 0.7132, 0.25, 0.3192], ["O", "2e", 0.7132, 0.25, 0.9233], ["O", "4f", 0.0823, 0.0839, 0.8714], ["O", "4f", 0.0844, 0.0851, 0.3787], ["O", "4f", 0.4155, 0.5847, 0.3727], ["O", "4f", 0.4181, 0.5752, 0.8778]], "relaxed_in": "r²SCAN", "starting_structure": "a measured one from the Crystallography Open Database", "slab": {"atoms": 120, "thickness_A": 23.9, "surface_cell": {"a": 6.9, "b": 10.87, "gamma": 90.0}}}, "values": {"surface_energy_J_per_m2": 0.82, "ionisation_energy_eV": 5.42, "electron_affinity_eV": 4.48, "ionisation_energy_hse06_eV": 6.5, "electron_affinity_hse06_eV": 3.5, "gap_at_face_eV": 0.94, "tensile_surface_stress_averaged_over_directions_N_per_m": 0.3, "outer_atoms_move_out_from_slab_middle_A": {"O": 0.01}, "moment_within_spheres_of_topmost_atoms_μB": {"Cu": 0.51}, "their_moment_within_spheres_in_the_crystal_μB": {"Cu": 0.56}}, "ground_state": {"method": "r²SCAN", "program": "dft", "energy_above_hull_meV_per_atom": 21, "magnetic_order": "antiferromagnetic", "kind_of_order_is_decided_in_this_method": false}, "notes_on_the_results": {"notes": ["Another cut of this face gives 0.74 J/m².", "The remaining notes are on the crystal's structure and ground state.", "The crystal's relaxation began in space group Pm with 40 atoms in the primitive cell, and ended within 0.03 Å of the higher symmetry of space group P2_1/m.", "The magnetic order is undecided, since the lowest states are too close to rank with confidence.", "A non-collinear magnetic order, of which none was calculated, is likely to be lower.", "Without a U, the gap in r²SCAN of a compound with moments on an open d shell can be several times too narrow."]}, "run_times": {"this_property": ["The learned potential PET-OMat, first guess at the structure, which DFT may not use (40 atoms): 11 s on 4 vCPUs (AMD EPYC).", "The learned potential PET-OMat, screening and relaxations of candidate slabs, 4 runs: from 2.6 min (at most 96 atoms, 1 face) to 8.8 min (at most 200 atoms, 6 faces) on 16 vCPUs (AMD EPYC), summing to 22 min.", "r²SCAN relaxation in a fixed cell, 10 runs (spin-polarised, cell with vacuum): from 2.7 min (80 atoms, 9 k-points, 6 steps) to 9.0 min (120 atoms, 12 k-points, 5 steps) on 16 vCPUs (AMD EPYC), summing to 55 min.", "r²SCAN single point, 18 runs (spin-polarised): from 62 s (40 atoms, 60 k-points) to 7.5 min (120 atoms, 15 k-points, cell with vacuum) on 16 vCPUs (AMD EPYC), summing to 53 min.", "r²SCAN single point with band energies, 7 runs (spin-polarised): from 23 s (40 atoms, 12 k-points, bands at 1 k-point) to 12 min (120 atoms, 15 k-points, bands at 17 k-points, cell with vacuum) on 16 vCPUs (AMD EPYC), summing to 47 min.", "HSE06 single point with band energies (40 atoms, 12 k-points, bands at 2 k-points, spin-polarised): 87 s on 32 vCPUs (AMD EPYC).", "HSE06 single point, 5 runs (80 atoms, 6 k-points, spin-polarised, cell with vacuum): 12 to 20 min each on 16 vCPUs (AMD EPYC), summing to 79 min.", "Together these used 69 vCPU-hours.", "These runs were for 5 cuts of its faces together."]}}